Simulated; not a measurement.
{"formula": "CuC4ONH7Cl", "space_group": "C2/m", "property": "lattice thermal conductivity", "of": {"temperature_K": 300}, "method": {"name": "the phonons' Boltzmann equation with three-phonon, four-phonon and isotope scattering, and wave-like tunnelling between branches, on forces from r²SCAN+rVV10", "program": "The DFT code, phono3py 4.13 and FourPhonon 1.3, with our own scripts for the force constants", "known_error": "In our tests near 300 K, some in PBEsol, crystals that were too anharmonic for this method or had imaginary modes came out at 0.3 to 4 times the measured value."}, "notes": ["An element's sites are numbered in the order in which the structure lists them.", "Wavevectors q are in the reciprocal axes of the conventional cell.", "The remaining notes are on the crystal's structure and ground state.", "r²SCAN binds monovalent Cu in halides too weakly against divalent Cu and the metal, by 0.3 to 0.5 eV for each Cu atom in our tests against measurement. So it makes the real CuCl, CuBr and CuI unstable, and halides with less Cu too stable.", "r²SCAN+rVV10 puts Cu's and Ag's filled d levels too high, so such a compound's gap is typically 0.6 to 1.1 eV too narrow, and can close."], "caution": "Some of these results are doubtful; see the notes after them.", "structure": {"cell": {"a": 11.494, "b": 8.53, "c": 8.085, "beta": 130.55}, "sites": [["N", "4i", 0.0831, 0, 0.7338], ["H", "4i", 0.3261, 0, 0.9474], ["H", "8j", 0.0718, 0.2435, 0.6993], ["H", "8j", 0.1738, 0.1485, 0.6328], ["H", "8j", 0.2432, 0.104, 0.0403], ["Cu", "4i", 0.0883, 0, 0.2454], ["C", "4i", 0.2342, 0, 0.9545], ["C", "4i", 0.2898, 0, 0.4607], ["C", "8j", 0.0719, 0.1414, 0.6182], ["O", "4i", 0.4201, 0, 0.5943], ["Cl", "4g", 0, 0.2106, 0]], "relaxed_in": "r²SCAN+rVV10", "starting_structure": "a measured one from the Crystallography Open Database"}, "values": {"conductivity_W_per_m_K": null}, "ground_state": {"method": "r²SCAN+rVV10", "program": "dft", "energy_above_hull_meV_per_atom": 221, "magnetic_order": "none"}, "notes_on_the_results": {"notes": ["The conductivity isn't settled, since the calculation gives its phonons a mean width of 42.7% of their frequencies, counting none as over 100%, which is too wide for the method, whose limit is 8%. That width may be the method's error, since the crystal has stiff bonds, with phonons up to 3145 cm⁻¹, and where such bonds swing, as in a molecular ion, this method can overstate four-phonon scattering. Without four-phonon scattering, whose calculated rates are unsure once they are so high, the mean width would be 3.9%. The fitted force constants give no imaginary phonon.", "Much of the heat would pass by tunnelling between modes, which this method overestimates in a crystal of weakly bound layers, chains or molecules. The solution itself came to 3.55 W/(m K), as a mean over directions. That and the figures below may be far off, and count as no values. In our tests, crystals that were too anharmonic mostly came out at 0.4 to 0.9 times their measured conductivities, but CuI at 4 times. The force constants were fitted to the forces in 70 randomly displaced supercells, with Born charges found by perturbation theory with r²SCAN.", "By direction, the solution came to 4.67 W/(m K) along a, 3.26 along b and 3.54 along c, and its principal values are 2.70, 3.26 and 4.67. The lowest lies along the normal to a and b. The lowest isn't settled, since much of it is tunnelling between modes, which this method overestimates across weakly bound layers or chains. The middle principal value, 3.26, may be too high, since 99% of it is tunnelling between modes, which this method overestimates across weakly bound chains or molecules.", "The heat capacity is 1.76 MJ/(m³ K). In displacements as large as classical thermal motion's, the cubic forces are 14% of the harmonic ones. The strongest bonds set that figure, which says little of a loosely held atom. Over all the modes, most of which carry little heat, the phonons' widths are on average 42.7% of their frequencies, and would be 3.9% without four-phonon scattering. Four-phonon collisions make 66% of the scattering of those that carry the heat.", "Half of the heat is carried by phonons below 39 cm⁻¹, and nine tenths below 226, in a spectrum that reaches 3145 and whose widest gap runs from 2103 to 2964. Half is carried by free paths of over 1.0 nm, in modes that hold 1.2% of the heat capacity. Half is carried by phonons that are faster than 1.8 km/s, and half by those that live longer than 0.77 ps. These medians follow whichever modes still carry the heat, so more scattering can raise them.", "By frequency, in steps of 50 cm⁻¹ from zero, the shares of the heat are 68, 9, 8, 1, 6 and 2%, with 5% above 300. By branch, counted from the lowest at each wavevector, the first 6 carry 15, 41, 9, 4, 0 and 4%, and the other 84 together 26%.", "These are the 8 modes with the largest shares of the heat on this mesh of 150 wavevectors, each with its number of equivalent wavevectors, its frequency, speed and lifetime, and their joint share: branch 2 at q = (0, 0, 1/5), ×2, 25 cm⁻¹, 2.1 km/s, 4.1 ps, 8.1%; branch 3 at q = (0, 1/5, 0), ×2, 22 cm⁻¹, 2.6 km/s, 2.1 ps, 4.2%; branch 2 at q = (1/3, 0, −1/5), ×2, 17 cm⁻¹, 2.0 km/s, 2.6 ps, 4.1%; branch 2 at q = (0, 2/5, 1/5), ×4, 34 cm⁻¹, 2.7 km/s, 1.0 ps, 3.8%; branch 2 at q = (1/3, 1/5, −1/5), ×4, 27 cm⁻¹, 2.1 km/s, 1.2 ps, 3.8%; branch 1 at q = (0, 4/5, 1/5), ×4, 40 cm⁻¹, 2.7 km/s, 1.0 ps, 3.5%; branch 2 at q = (1/3, 0, −2/5), ×2, 32 cm⁻¹, 2.0 km/s, 2.3 ps, 2.8%; branch 2 at q = (0, 1/5, 1/5), ×4, 29 cm⁻¹, 2.2 km/s, 0.79 ps, 2.7%. The modes nearest Γ also stand for the longer waves that the mesh misses, so their shares, and those of the lowest frequencies, depend on the mesh. The four-phonon rates are sampled at random, so the lifetime and share of a mode that is scattered mostly that way can be far off.", "It would be 16% higher without four-phonon scattering, the same with one isotope of each element, and the same by relaxation times. Tunnelling between modes gives 98% of it, or 3.5 W/(m K), which is left out of the shares of the heat above. In grains of 100 nm, whose walls scatter every phonon, it is 3.54 W/(m K), or 100% as much. That includes 3.5 W/(m K) of tunnelling, which was calculated again with the walls' scattering added to the modes' widths. Of the heat in those grains, tunnelling aside, half is carried below 39 cm⁻¹ and nine tenths below 226, and the lowest three branches carry 64%. Tunnelling isn't calculated again for the mean values without four-phonon scattering and with one isotope of each element, but is held at 3.5 W/(m K).", "By the fitted force constants, the lowest optical mode at Γ is 36 cm⁻¹, with 30% of its kinetic energy on Cl, 25% on C (12% on C2), 24% on Cu and 16% on O; and the lowest mode of the waves that double the cell, at q = (1/2, 1/2, 0), is 4 cm⁻¹, with 40% of its kinetic energy on Cu, 25% on C (14% on C3) and 21% on Cl. Under 40 cm⁻¹ the fit can be off by tens of cm⁻¹, and can hide a weak instability. A mode can be low because its atoms are heavy, so these shares needn't show which atom is held most loosely.", "At 300 K its phonons are strongly damped. Heat then also shifts their frequencies, which is left out, and can change the value by a third or more. The widths and the four-phonon share may be too high, and the conductivity too low, since the crystal has stiff bonds, with phonons up to 3145 cm⁻¹, and where such bonds swing, as in a molecular ion, this method can overstate four-phonon scattering. Hydrogen's zero-point motion is large, and its effect on the force constants is left out. In our test, r²SCAN gave LiH 1.5 times its measured conductivity, and NaH 3 times a pressed pellet's.", "In its harmonic spectrum, by frozen waves, a mode at Γ or on the zone's boundary is too soft, beside the calculation's noise, to be sure of its frequency or that it's real.", "The remaining notes are on the crystal's structure and ground state.", "Its volume ends 5% smaller than in the measured structure from which it began. The calculation leaves out thermal and zero-point expansion."]}, "run_times": {"this_property": ["Drawing of randomly displaced supercells: 3 s on 4 vCPUs (AMD EPYC).", "r²SCAN+rVV10 single point, 74 runs: from 5 s (120 atoms, 2 k-points) to 20 s (150 atoms, 6 k-points) on 16 vCPUs (AMD EPYC), summing to 11 min.", "r²SCAN DFPT permittivity and Born charges with their ground state (30 atoms, 60 k-points, further k-points of its own for the field's response): 17 s on 16 vCPUs (AMD EPYC).", "phono3py and FourPhonon, phonon Boltzmann transport with three-phonon scattering and randomly sampled four-phonon processes, after a fit of force constants to given forces (30 atoms, 150 three-phonon q-points): 11 min on 16 vCPUs (Intel Xeon).", "Together these used 6.0 vCPU-hours."]}}